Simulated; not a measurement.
{"formula": "K4Ti3S14", "space_group": "C2/c", "property": "Bader charges", "method": {"name": "r²SCAN, with Bader's analysis of the density", "program": "our DFT code", "known_error": "In our tests on over 100 crystals, our DFT code's and VASP's mean charges of an element differed by 0.01 e in the median, and by about 0.3 e at most, in perchlorates, where our DFT code's match a calculation with all the electrons."}, "notes": ["Sites are numbered by element in the order of the structure's list, and are given only where an element's atoms differ by 0.05 e or more.", "A Bader charge is not an oxidation state: in a salt it's usually smaller, and in an alloy it also counts how the atoms share the space.", "Our own script averages the atoms' charges, and gives any maximum of the density on a bond between two like atoms of a non-metal or metalloid to those atoms.", "The remaining notes are on the crystal's structure and ground state.", "The gap in r²SCAN is typically 20 to 30% too narrow, by our tests."], "values": {"mean_charges_e": {"K": 0.85, "Ti": 1.79, "S": -0.63}, "charges_of_unlike_sites_e": {"S1": -0.55, "S2": -0.54, "S3": -0.57, "S4": -0.53, "S5": -0.57, "S6": -0.56, "S7": -1.08}, "mean_basin_volumes_Å3": {"K": 21.9, "Ti": 8.9, "S": 27.9}}, "structure": {"cell": {"a": 21.122, "b": 8, "c": 13.053, "beta": 112.45}, "sites": [["K", "8f", 0.0718, 0.2404, 0.1476], ["K", "8f", 0.2007, 0.3212, 0.6103], ["Ti", "4e", 0, 0.7363, 0.25], ["Ti", "8f", 0.1676, 0.2539, 0.9153], ["S", "8f", 0.0385, 0.3479, 0.6016], ["S", "8f", 0.0696, 0.0852, 0.9196], ["S", "8f", 0.0863, 0.4883, 0.8689], ["S", "8f", 0.0954, 0.1616, 0.706], ["S", "8f", 0.1474, 0.0503, 0.399], ["S", "8f", 0.1733, 0.481, 0.3343], ["S", "8f", 0.2208, 0.2903, 0.1031]], "relaxed_in": "r²SCAN", "starting_structure": "a calculated one from the Materials Project"}, "ground_state": {"method": "r²SCAN", "program": "our DFT code", "energy_above_hull_meV_per_atom": 0, "magnetic_order": "none"}, "run_times": {"this_property": ["Our DFT code, r²SCAN single point with Bader charges (42 atoms, 45 k-points): 21 s on 16 vCPUs (AMD EPYC)."]}}